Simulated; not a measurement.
{"formula": "Sc5Sb3S", "space_group": "P6_3/mcm", "property": "shifts of the vibrations at Γ with pressure", "method": {"name": "harmonic modes at Γ, from force constants by displacements in r²SCAN, in cells with 2% less and more volume, with the shape and atoms relaxed, in the same magnetic order", "program": "The DFT code, with our own scripts for the modes and their slopes", "known_error": "In our only test on a metal, Sb, the slope was nearly twice the measured one, while in 14 insulators without moments, half of 62 measured slopes, all under 10 cm⁻¹ per GPa, were met within 0.4."}, "notes": ["A Grüneisen parameter is −d ln ν/d ln V, and a slope is that times the frequency over the bulk modulus, both at zero pressure and 0 K.", "In our tests, two codes' Grüneisen parameters differed by up to 0.15 for lines above 170 cm⁻¹, and mostly by up to 0.4 for those from 90 to 150, and none under 90 was compared. For a line near 90 cm⁻¹ that pressure softens fast, they were −5.9 and −4.4.", "In our tests on 20 non-magnetic metals in r²SCAN, 1.5 times the k-points along each axis changed the highest line's Grüneisen parameter by 3% or less in 18, and by 10 and 14% in the other two.", "The k-points can move a metal's low modes far: in our tests a denser mesh raised one by half in one metal, and made a large imaginary one real in another.", "The values leave out spin–orbit coupling."], "caution": "Some of these results are doubtful; see the notes after them.", "values": {"highest_mode_slope_cm-1_per_GPa": 6.8, "highest_mode_gruneisen_parameter": 1.52, "least_gruneisen_parameter_of_modes_from_50_cm-1": 1.1, "modes": [{"frequency_cm-1": 86, "symmetry": "E1g", "allowed_in": "Raman", "gruneisen_parameter": 1.1, "slope_cm-1_per_GPa": 1.1, "kinetic_energy_and_motion": "Sb 83%, Sc 17%"}, {"frequency_cm-1": 86, "symmetry": "E2u", "allowed_in": "neither Raman nor infrared", "gruneisen_parameter": 1.6, "slope_cm-1_per_GPa": 1.7, "kinetic_energy_and_motion": "Sb 96%"}, {"frequency_cm-1": 86, "symmetry": "A2u", "allowed_in": "infrared", "gruneisen_parameter": 4.7, "slope_cm-1_per_GPa": 4.8, "kinetic_energy_and_motion": "Sc 53%, Sb 31%, S 16%"}, {"frequency_cm-1": 106, "symmetry": "A2g", "allowed_in": "neither Raman nor infrared", "gruneisen_parameter": 1.3, "slope_cm-1_per_GPa": 1.7, "kinetic_energy_and_motion": "Sb 83%, Sc 17%"}, {"frequency_cm-1": 107, "symmetry": "E1u", "allowed_in": "infrared", "gruneisen_parameter": 1.3, "slope_cm-1_per_GPa": 1.7, "kinetic_energy_and_motion": "Sb 68%, Sc 24%"}, {"frequency_cm-1": 111, "symmetry": "E2g", "allowed_in": "Raman", "gruneisen_parameter": 1.3, "slope_cm-1_per_GPa": 1.7, "kinetic_energy_and_motion": "Sb 76%, Sc 24%"}, {"frequency_cm-1": 117, "symmetry": "B1u", "allowed_in": "neither Raman nor infrared", "gruneisen_parameter": 1.2, "slope_cm-1_per_GPa": 1.6, "kinetic_energy_and_motion": "Sb 88%"}, {"frequency_cm-1": 121, "symmetry": "E2u", "allowed_in": "neither Raman nor infrared", "gruneisen_parameter": 2.6, "slope_cm-1_per_GPa": 3.7, "kinetic_energy_and_motion": "Sc 80%, S 18%"}, {"frequency_cm-1": 127, "symmetry": "B2g", "allowed_in": "neither Raman nor infrared", "gruneisen_parameter": 1.3, "slope_cm-1_per_GPa": 2.0, "kinetic_energy_and_motion": "Sb 99%"}, {"frequency_cm-1": 132, "symmetry": "E2g", "allowed_in": "Raman", "gruneisen_parameter": 1.6, "slope_cm-1_per_GPa": 2.5, "kinetic_energy_and_motion": "Sb 92%"}, {"frequency_cm-1": 132, "symmetry": "B2u", "allowed_in": "neither Raman nor infrared", "gruneisen_parameter": 1.4, "slope_cm-1_per_GPa": 2.2, "kinetic_energy_and_motion": "Sb 87%"}, {"frequency_cm-1": 138, "symmetry": "E1g", "allowed_in": "Raman", "gruneisen_parameter": 3.1, "slope_cm-1_per_GPa": 5.1, "kinetic_energy_and_motion": "Sc 100%"}, {"frequency_cm-1": 140, "symmetry": "A1g", "allowed_in": "Raman", "gruneisen_parameter": 1.3, "slope_cm-1_per_GPa": 2.1, "kinetic_energy_and_motion": "Sb 96%"}, {"frequency_cm-1": 168, "symmetry": "B1g", "allowed_in": "neither Raman nor infrared", "gruneisen_parameter": 2.0, "slope_cm-1_per_GPa": 4.0, "kinetic_energy_and_motion": "Sc 100%"}, {"frequency_cm-1": 172, "symmetry": "B2g", "allowed_in": "neither Raman nor infrared", "gruneisen_parameter": 2.43, "slope_cm-1_per_GPa": 5.0, "kinetic_energy_and_motion": "Sc 99%"}, {"frequency_cm-1": 173, "symmetry": "E1u", "allowed_in": "infrared", "gruneisen_parameter": 1.42, "slope_cm-1_per_GPa": 2.9, "kinetic_energy_and_motion": "Sc 57%, Sb 27%, S 15%"}, {"frequency_cm-1": 176, "symmetry": "A2u", "allowed_in": "infrared", "gruneisen_parameter": 1.94, "slope_cm-1_per_GPa": 4.1, "kinetic_energy_and_motion": "Sc 89%"}, {"frequency_cm-1": 192, "symmetry": "E2g", "allowed_in": "Raman", "gruneisen_parameter": 1.99, "slope_cm-1_per_GPa": 4.5, "kinetic_energy_and_motion": "Sc 93%"}, {"frequency_cm-1": 194, "symmetry": "E2u", "allowed_in": "neither Raman nor infrared", "gruneisen_parameter": 1.88, "slope_cm-1_per_GPa": 4.3, "kinetic_energy_and_motion": "Sc 98%"}, {"frequency_cm-1": 205, "symmetry": "E1g", "allowed_in": "Raman", "gruneisen_parameter": 1.86, "slope_cm-1_per_GPa": 4.5, "kinetic_energy_and_motion": "Sc 84%, Sb 16%"}, {"frequency_cm-1": 206, "symmetry": "E1u", "allowed_in": "infrared", "gruneisen_parameter": 1.89, "slope_cm-1_per_GPa": 4.6, "kinetic_energy_and_motion": "Sc 67%, Sb 33%"}, {"frequency_cm-1": 208, "symmetry": "B1u", "allowed_in": "neither Raman nor infrared", "gruneisen_parameter": 1.59, "slope_cm-1_per_GPa": 3.9, "kinetic_energy_and_motion": "Sc 80%"}, {"frequency_cm-1": 208, "symmetry": "A2g", "allowed_in": "neither Raman nor infrared", "gruneisen_parameter": 1.72, "slope_cm-1_per_GPa": 4.3, "kinetic_energy_and_motion": "Sc 91%"}, {"frequency_cm-1": 209, "symmetry": "B2u", "allowed_in": "neither Raman nor infrared", "gruneisen_parameter": 1.95, "slope_cm-1_per_GPa": 4.8, "kinetic_energy_and_motion": "Sc 87%"}, {"frequency_cm-1": 212, "symmetry": "E2g", "allowed_in": "Raman", "gruneisen_parameter": 1.97, "slope_cm-1_per_GPa": 5.0, "kinetic_energy_and_motion": "Sc 88%"}, {"frequency_cm-1": 224, "symmetry": "E1u", "allowed_in": "infrared", "gruneisen_parameter": 1.83, "slope_cm-1_per_GPa": 4.9, "kinetic_energy_and_motion": "Sc 87%"}, {"frequency_cm-1": 224, "symmetry": "E2g", "allowed_in": "Raman", "gruneisen_parameter": 1.7, "slope_cm-1_per_GPa": 4.5, "kinetic_energy_and_motion": "Sc 88%"}, {"frequency_cm-1": 249, "symmetry": "E2u", "allowed_in": "neither Raman nor infrared", "gruneisen_parameter": 1.8, "slope_cm-1_per_GPa": 5.3, "kinetic_energy_and_motion": "S 81%, Sc 19%; stretches Sc–S"}, {"frequency_cm-1": 253, "symmetry": "A1g", "allowed_in": "Raman", "gruneisen_parameter": 1.61, "slope_cm-1_per_GPa": 4.8, "kinetic_energy_and_motion": "Sc 96%; stretches Sc–S"}, {"frequency_cm-1": 253, "symmetry": "A2u", "allowed_in": "infrared", "gruneisen_parameter": 1.75, "slope_cm-1_per_GPa": 5.3, "kinetic_energy_and_motion": "S 78%, Sc 22%; stretches Sc–S"}, {"frequency_cm-1": 264, "symmetry": "B1u", "allowed_in": "neither Raman nor infrared", "gruneisen_parameter": 1.74, "slope_cm-1_per_GPa": 5.5, "kinetic_energy_and_motion": "Sc 99%"}, {"frequency_cm-1": 269, "symmetry": "A2g", "allowed_in": "neither Raman nor infrared", "gruneisen_parameter": 1.74, "slope_cm-1_per_GPa": 5.6, "kinetic_energy_and_motion": "Sc 92%"}, {"frequency_cm-1": 297, "symmetry": "E1u", "allowed_in": "infrared", "gruneisen_parameter": 1.77, "slope_cm-1_per_GPa": 6.2, "kinetic_energy_and_motion": "S 71%, Sc 29%; stretches Sc–S"}, {"frequency_cm-1": 377, "symmetry": "B1u", "allowed_in": "neither Raman nor infrared", "gruneisen_parameter": 1.52, "slope_cm-1_per_GPa": 6.8, "kinetic_energy_and_motion": "S 90%; stretches Sc–S"}], "bulk_modulus_GPa": 84, "percent_change_of_axes_for_1_percent_of_volume": {"a": 0.27, "c": 0.46}}, "structure": {"cell": {"a": 8.469, "c": 6.169}, "sites": [["Sc", "4d", "1/3", "2/3", 0], ["Sc", "6g", 0.2489, 0, 0.25], ["Sb", "6g", 0.6017, 0, 0.25], ["S", "2b", 0, 0, 0]], "relaxed_in": "r²SCAN", "starting_structure": "a calculated one from the Open Quantum Materials Database"}, "ground_state": {"method": "r²SCAN", "program": "dft", "energy_above_hull_meV_per_atom": 4, "magnetic_order": "antiferromagnetic"}, "notes_on_the_results": {"notes": ["If it's really a metal, free electrons largely hide the infrared lines.", "A separate calculation of its harmonic spectrum, by frozen waves, found no imaginary mode at its own wavevectors.", "The remaining notes are on the crystal's structure and ground state.", "DFT often gives a metal weak moments that the real one lacks, so this one's may not be real."]}, "run_times": {"this_property": ["r²SCAN relaxation in a fixed cell, 5 runs (18 atoms, 288 k-points, spin-polarised): from 56 s (1 step) to 2.4 min (3 steps) on 16 vCPUs (AMD EPYC), summing to 7.5 min.", "r²SCAN finite-difference Γ-point phonons with their ground state, 3 runs (18 atoms, 288 k-points, spin-polarised): 33 to 40 min each on 16 vCPUs (Intel Xeon), summing to 1.9 h.", "Together these used 32 vCPU-hours."]}}